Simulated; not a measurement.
{"formula": "Bi2AsP", "space_group": "R3m", "property": "optical response and colour of a metal", "method": {"name": "r²SCAN+rVV10", "program": "dft", "known_error": "In our tests on 21 metals, its reflectance near 633 nm missed the measured one by 4 percentage points in the median, but by 19 to 28 in copper, TiN and AuAl₂, and in an earlier test by 38 in VN."}, "notes": ["The spectrum is that of independent particles, without local fields or spin–orbit coupling. The free electrons' damping isn't calculated, but taken as 0.1 eV. The transitions between bands are smeared by 0.1 eV, and their lifetimes, which would smooth peaks and dips, are left out.", "A reflectance is a flat surface's at normal incidence, and the colour is that of its mirror reflection in daylight. They and ε are means over polarisations. The film is free-standing and has that mean ε, and the sunlight is AM1.5G. The sphere is far smaller than the wavelength, and a value for a range is a mean over photon energy.", "Local fields would change ε most for light polarised perpendicular to its layers.", "The lowest plasmon is taken as the first energy at which ε₁ rises through zero with an ε₂ under 2, or under 5 if that zero is sharp. The strongest peak of energy loss can lie far higher. Over 8 eV ε₁ often grazes zero, so the plasmon can be many eV wide, and another zero could have counted. Its energy hasn't been tested against measurement."], "values": {"unscreened_plasma_energy_of_free_electrons_eV": 1.56, "least_unscreened_plasma_energy_over_polarisations_eV": 1.44, "polarisation_of_plasmon_and_onset": "across c", "lowest_plasmon_eV": 16.06, "interband_onset_eV": 0.77, "reflectance_percent": {"450 nm": 59, "550 nm": 54, "633 nm": 48, "650 nm": 48}, "permittivity_at_633_nm": {"ε1": 23, "ε2": 16}, "interband_ε2": {"0.5 eV": 0.01, "0.75 eV": 2.2, "1 eV": 14, "1.25 eV": 17, "1.5 eV": 14, "2 eV": 16, "3 eV": 35, "5 eV": 7.2}, "colour_CIELAB": {"L*": 78, "a*": -3, "b*": -5, "C*": 6}, "sunlight_absorbed_by_an_opaque_piece_percent": 49, "daylight_through_a_10_nm_film_percent": 15, "width_of_hyperbolic_range_eV": 0.0, "absorption_of_a_small_sphere_in_water_um2_per_um3": {"400 to 700 nm": 5.8, "700 to 1350 nm": 2.4}, "mean_interband_ε2_from_800_to_2500_nm": 10}, "structure": {"cell": {"a": 4.026, "c": 24.193}, "sites": [["Bi", "3a", 0, 0, 0], ["Bi", "3a", 0, 0, 0.1705], ["As", "3a", 0, 0, 0.5669], ["P", "3a", 0, 0, 0.3911]], "relaxed_in": "r²SCAN+rVV10", "starting_structure": "a calculated one from the Alexandria database"}, "ground_state": {"method": "r²SCAN+rVV10", "program": "dft", "energy_above_hull_meV_per_atom": 94, "magnetic_order": "none"}, "notes_on_the_results": {"notes": ["The free electrons' plasma energy is 1.56 eV (1.6 across c and 1.4 along c). The plasmon is given for light polarised across c, where the crystal conducts best. That polarisation's ε₁ first rises through zero at 0.31 eV, but with an ε₂ of 8.0 that is too damped to count as a plasmon. The lowest zero that is sharp, or has little loss, is the plasmon at 16.06 eV. By axis, the lowest plasmons are: none under 8 eV (a zero at 0.31 eV is too damped) across c and 6.74 eV (a zero at 0.27 eV is too damped) along c.", "Up to 8 eV, the mean ε₂ of the transitions between bands has a local peak of 34 at 2.6 eV. For light polarised across c, the ε₂ of the transitions between bands first reaches 1 at 0.77 eV. A clear window, in which it stays under 1 just above the plasmon, is looked for only where the plasmon lies under 5 eV.", "At 633 nm, depending on the polarisation, it reflects 51% across c and 43% along c, a contrast of 8 points.", "The absorption of a small sphere of it in water has no strong, clear peak between 0.5 and 5 eV, but rises to 62 μm² per μm³ by 5 eV. The sphere's plasmon needs ε₁ near −3.5 and a small ε₂.", "From 6.74 eV to 6.83 eV, ε₁ is negative for one polarisation and positive for another. But to count as hyperbolic it has to be larger in size than ε₂ in both, and no such range is 0.05 eV wide. Within that stretch it comes nearest at 6.80 eV, where ε is −2.7 + 2.8i across c and 0.24 + 4.2i along c.", "The remaining notes are on the crystal's structure and ground state.", "Spin–orbit coupling takes the ground state's density of states at the Fermi level from 0.10 to 0.14 per eV per atom."]}, "run_times": {"this_property": ["r²SCAN+rVV10 single point with independent-particle optics (4 atoms, 578 k-points, 289-point k-mesh for the optics, 57 bands, k·p interpolation between the k-points): 19 s on 4 vCPUs (AMD EPYC)."]}}